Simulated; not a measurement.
{"formula": "C6H4BrHgNO2", "space_group": "C2/c", "property": "Bader charges", "method": {"name": "r²SCAN+rVV10, with Bader's analysis of the density", "program": "our DFT code", "known_error": "In our tests on over 100 crystals, our DFT code's and VASP's mean charges of an element differed by 0.01 e in the median, and by about 0.3 e at most, in perchlorates, where our DFT code's match a calculation with all the electrons."}, "notes": ["Sites are numbered by element in the order of the structure's list, and are given only where an element's atoms differ by 0.05 e or more.", "A Bader charge is not an oxidation state: in a salt it's usually smaller, and in an alloy it also counts how the atoms share the space.", "Our own script averages the atoms' charges, and gives any maximum of the density on a bond between two like atoms of a non-metal or metalloid to those atoms.", "The values leave out spin–orbit coupling.", "The remaining notes are on the crystal's structure and ground state.", "The gap in r²SCAN+rVV10 is typically 20 to 30% too narrow, by our tests."], "structure": {"cell": {"a": 14.211, "b": 7.088, "c": 14.969, "beta": 103.6}, "sites": [["N", "8f", 0.0866, 0.2293, 0.0769], ["H", "8f", 0.029, 0.1802, 0.6442], ["H", "8f", 0.0339, 0.3432, 0.183], ["H", "8f", 0.1307, 0.123, 0.9653], ["H", "8f", 0.1631, 0.3252, 0.5822], ["Hg", "8f", 0.2356, 0.177, 0.1681], ["C", "8f", 0.0185, 0.2166, 0.5722], ["C", "8f", 0.0164, 0.3057, 0.1106], ["C", "8f", 0.0704, 0.1852, 0.9875], ["C", "8f", 0.0747, 0.342, 0.4453], ["C", "8f", 0.0924, 0.2958, 0.5382], ["C", "8f", 0.1487, 0.4449, 0.4076], ["O", "8f", 0.1289, 0.4807, 0.322], ["O", "8f", 0.2244, 0.4992, 0.4628], ["Br", "8f", 0.1635, 0.0066, 0.7969]], "relaxed_in": "r²SCAN+rVV10", "starting_structure": "a measured one from the Crystallography Open Database"}, "values": {"mean_charges_e": {"N": -1.31, "H": 0.13, "Hg": 0.91, "C": 0.46, "O": -1.21, "Br": -0.42}, "charges_of_unlike_sites_e": {"C1": -0.01, "C2": 0.54, "C3": 0.51, "C4": 0.01, "C5": -0.02, "C6": 1.72}, "mean_basin_volumes_Å3": {"N": 12.7, "H": 5.8, "Hg": 22.8, "C": 9.0, "O": 16.7, "Br": 35.7}}, "ground_state": {"method": "r²SCAN+rVV10", "program": "our DFT code", "energy_above_hull_meV_per_atom": 246, "magnetic_order": "none"}, "run_times": {"this_property": ["Our DFT code, r²SCAN+rVV10 single point with Bader charges (60 atoms, 64 k-points): 37 s on 16 vCPUs (AMD EPYC)."]}}